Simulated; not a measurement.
{"formula": "NaSr2Cd2Sb3", "space_group": "Pnma", "property": "relaxed structure and formation energy", "method": {"name": "r²SCAN+rVV10", "program": "dft"}, "notes": ["A learned potential took the relaxation's first steps, and DFT finished it. No distortion of lower symmetry was looked for, except any that an order of spins or orbitals brings, so the crystal may be unstable against one.", "The values with spin–orbit coupling rest on a further run, with no atom moved. All the others leave it out.", "The hull is built from a list of measured and predicted phases of these elements, in the same method. Most of those were relaxed by a learned potential and then loosely by DFT, which in a few left the potential's cell as it was.", "A label such as Sr1 counts that element's sites, in the structure's order.", "The formation energy is relative to bcc Na, fcc Sr (ferromagnetic in r²SCAN+rVV10, unlike the real metal; the moments lower that metal by about 8 meV per Sr atom), hcp Cd and rhombohedral Sb.", "Our list of phases has no other structure of this formula, so none was compared.", "Without spin–orbit coupling, a narrow gap in r²SCAN+rVV10 of a compound of Sb, Te, Hg or Tl can be too wide as well as too narrow.", "With spin–orbit coupling a gap in r²SCAN+rVV10 is usually too narrow, so it needn't be nearer the real one than the gap without."], "caution": "Some of these results are doubtful; see the notes after them.", "structure": {"cell": {"a": 12.626, "b": 4.769, "c": 16.154}, "sites": [["Na", "4c", 0.0982, 0.25, 0.0528], ["Sr", "4c", 0.1261, 0.25, 0.7868], ["Sr", "4c", 0.3933, 0.25, 0.9271], ["Cd", "4c", 0.144, 0.25, 0.2836], ["Cd", "4c", 0.1932, 0.25, 0.5803], ["Sb", "4c", 0.3019, 0.25, 0.4241], ["Sb", "4c", 0.3688, 0.25, 0.6917], ["Sb", "4c", 0.4286, 0.25, 0.1312]], "relaxed_in": "r²SCAN+rVV10", "before_relaxation": {"source": "a calculated one from the Materials Cloud three-dimensional crystals database, as copied in the data set Massive Atomic Diversity", "space_group": "Pnma", "cell": {"a": 12.525, "b": 4.745, "c": 16.035}, "sites": [["Na", "4c", 0.0976, 0.25, 0.0526], ["Sr", "4c", 0.1264, 0.25, 0.7877], ["Sr", "4c", 0.3934, 0.25, 0.9277], ["Cd", "4c", 0.1454, 0.25, 0.2845], ["Cd", "4c", 0.1908, 0.25, 0.5807], ["Sb", "4c", 0.302, 0.25, 0.425], ["Sb", "4c", 0.3682, 0.25, 0.6918], ["Sb", "4c", 0.4293, 0.25, 0.133]]}}, "values": {"formation_energy_eV_per_atom": -0.813, "energy_above_hull_meV_per_atom": 0, "cohesive_energy_eV_per_atom": 2.82, "band_gap_eV": 0.52, "gap_is_direct": true, "least_direct_gap_eV": 0.52, "density_g_per_cm3": 5.38, "volume_Å3_per_atom": 30.4, "magnetic_order": "none", "formation_energy_with_spin_orbit_eV_per_atom": -0.813, "band_gap_with_spin_orbit_eV": 0.36, "least_direct_gap_with_spin_orbit_eV": 0.36, "dimensions_of_bonding": 3, "is_polar": false, "nearest_neighbours_Å": {"Cd–Sb": 2.81, "Sr–Sb": 3.27, "Na–Sb": 3.3}, "neighbours": {"Na": "5 Sb (2 at 3.30, 2 at 3.40 and 1 at 3.76 Å), 3 Cd (2 at 3.58 and 1 at 3.77 Å) and 2 Na at 3.84 Å [1 more Sb at 4.36 Å]", "Sr1": "6 Sb at 3.27 to 3.53 Å, 3 Cd (1 at 3.44 and 2 at 3.76 Å) and 1 Sr at 4.06 Å", "Sr2": "6 Sb at 3.33 to 3.81 Å, 5 Cd (2 at 3.36, 2 at 3.61 and 1 at 3.79 Å) and 1 Sr at 4.06 Å", "Cd1": "4 Sb (2 at 2.81, 1 at 3.02 and 1 at 3.05 Å), 4 Sr (2 at 3.36 and 2 at 3.76 Å) and 1 Na at 3.77 Å", "Cd2": "4 Sb (1 at 2.86, 1 at 2.87 and 2 at 2.95 Å), 4 Sr (1 at 3.44, 2 at 3.61 and 1 at 3.79 Å) and 2 Na at 3.58 Å", "Sb1": "2 Cd at 2.87 and 3.02 Å (110° apart), 4 Sr (2 at 3.38 and 2 at 3.43 Å) and 3 Na (2 at 3.40 and 1 at 3.76 Å)", "Sb2": "3 Cd (2 at 2.81 and 1 at 2.86 Å), 3 Sr (1 at 3.27, 1 at 3.43 and 1 at 3.81 Å) and 2 Na at 3.30 Å", "Sb3": "3 Cd (2 at 2.95 and 1 at 3.05 Å) and 5 Sr (1 at 3.33, 2 at 3.41 and 2 at 3.53 Å)"}, "lowest_mixture_of_other_formulas": [{"formula": "Na2SrCdSb2", "space_group": "Pmc2_1", "share_of_atoms": 0.375, "formation_energy_eV_per_atom": -0.762, "structure_is_from": "Alexandria"}, {"formula": "SrCd2Sb2", "space_group": "P-3m1", "share_of_atoms": 0.312, "formation_energy_eV_per_atom": -0.637, "structure_is_from": "the Materials Project"}, {"formula": "Sr2CdSb2", "space_group": "Cmc2_1", "share_of_atoms": 0.312, "formation_energy_eV_per_atom": -1.027, "structure_is_by_analogy": true}], "energy_above_that_mixture_meV_per_atom": -7}, "notes_on_the_results": {"notes": ["With a gap as narrow as this crystal's, r²SCAN+rVV10 can put the wrong valley lowest, as it does in Ge.", "The relaxed crystal is itself among the listed phases, one built by analogy with a form of KSr₂Cd₂Sb₃.", "No moments survive from a start with parallel spins.", "The band gap is direct, at Γ.", "Its band edges weren't searched for again with spin–orbit coupling, so its gap with that may be too wide."], "on_the_method": {"known_error": "On compounds with a large volume per atom in our tests, it missed measured formation enthalpies by 0.06 eV per atom and volumes by 1.7% on average. Its competing phases and elements may have used any of our builds. Put on one zero, their energies agreed within 0.13 meV per atom in nine of ten, but about one magnetic run in fifty ended in another state."}}, "run_times": {"relaxation_and_ground_state": ["The learned potential PET-MAD, first guess at the structure, which DFT may not use (32 atoms): 12 s on 4 vCPUs (Intel Xeon).", "r²SCAN+rVV10 single point, 3 runs (32 atoms): from 13 s (12 k-points, spin-polarised) to 25 s (48 k-points) on 16 vCPUs (AMD EPYC), summing to 63 s.", "r²SCAN+rVV10 single point (32 atoms, 12 k-points): 32 s on 4 vCPUs (AMD EPYC).", "r²SCAN+rVV10 relaxation (32 atoms, 20 k-points, 5 steps): 43 s on 16 vCPUs (AMD EPYC).", "r²SCAN+rVV10 single point with band energies, 2 runs (32 atoms, 32 k-points): 21 s (bands at 4 k-points) and 81 s (bands at 66 k-points) on 16 vCPUs (AMD EPYC).", "r²SCAN+rVV10+SOC single point with band energies (32 atoms, 12 k-points, bands at 13 k-points): 76 s on 16 vCPUs (AMD EPYC).", "Together these used 79 vCPU-minutes."]}}